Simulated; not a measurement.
{"formula": "Ti6Nb3Pd", "space_group": "P2_1/m", "property": "altermagnetism and spin splitting", "method": {"name": "r²SCAN", "program": "dft", "known_error": "Its classing of a given order agreed with a second analysis for all 137 antiferromagnets in our tests, so it is as sure as the calculated order and structure."}, "notes": ["The remaining notes are on the crystal's structure and ground state.", "r²SCAN can give a metal moments that are too large, or that the real one lacks, and can choose the wrong order."], "values": {"is_altermagnet": false, "largest_spin_moment_within_a_sphere_μB": 0.74}, "structure": {"cell": {"a": 7.99, "b": 4.537, "c": 9.799, "beta": 106.16}, "sites": [["Ti", "2e", 0.0477, 0.25, 0.4057], ["Ti", "2e", 0.25, 0.25, 0.9951], ["Ti", "2e", 0.3487, 0.25, 0.3073], ["Ti", "2e", 0.4422, 0.25, 0.616], ["Ti", "2e", 0.6542, 0.25, 0.1985], ["Ti", "2e", 0.8463, 0.25, 0.8089], ["Nb", "2e", 0.1446, 0.25, 0.7032], ["Nb", "2e", 0.735, 0.25, 0.5015], ["Nb", "2e", 0.9613, 0.25, 0.1047], ["Pd", "2e", 0.5493, 0.25, 0.905]], "relaxed_in": "r²SCAN", "starting_structure": "a calculated one from the Alexandria database"}, "ground_state": {"method": "r²SCAN", "program": "dft", "energy_above_hull_meV_per_atom": 53, "magnetic_order": "antiferromagnetic"}, "notes_on_the_results": {"notes": ["In the calculated order, spins are parallel out to 2.81 Å, and opposed in all of the Ti1–Ti3 pairs at 2.83 Å and in none of the Ti3–Ti4 pairs at 2.91 Å. An element's sites are numbered as they come in the structure. The real crystal's pattern can be another.", "It isn't an altermagnet, since a translation takes one spin's atoms to the other's, which makes the two spins' bands the same at every k-point. None of the orders that were searched is one."]}}